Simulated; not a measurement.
{"formula": "BaCa2Si3O9", "space_group": "P-1", "property": "point defect", "of": {"defect": "La on Ca's site", "site": ["Ca", "2i", 0.2749, 0.2208, 0.4891]}, "method": {"name": "DD-RSH-CAM supercell at one k-point, with the atoms held where r²SCAN left them after a search in PBEsol, and corrected for its size", "program": "VASP 6.6.1, with our DFT code for the band gap and the permittivities, and pydefect 0.10.1 for the correction", "known_error": "Seventeen donors' levels were 0.19 eV from measured ones on average, but the six deeper than 0.1 eV were 0.4 off and the worst 1.7."}, "notes": ["Charges from +1 to −1 were calculated, in a supercell of 90 atoms whose images lie 10.5 Å apart. There, at one mean-value k-point, away from Γ, VASP relaxed twelve defect structures with PBEsol, and then, with r²SCAN, the best at each charge that the defect held. A relaxation stops, often at its first step in the second functional, once it is predicted to gain under 4 meV more in the first or 8 meV in the second, and that gain is counted. One that runs out of steps may have up to 50 meV left. The size correction (after Kumagai and Oba) uses a static permittivity of 8.8 to 12.1 by axis. Of two sites it is on the one that is lowest at a charge of +1, by 0.26 eV in PBEsol. Its other charges were started only there, and on another site its levels may differ.", "VASP then ran DD-RSH-CAM on four of the defect's structures and on the perfect cell, with the atoms held. Those are the states that were stable in r²SCAN or might become so, with any other spin that lay lowest in PBEsol but that neither of the two could hold, and the hybrid hasn't tested any other charge. The valence-band top is the perfect cell's highest level, moved by r²SCAN's step from its k-point to the true top, and the gap of 8.7 eV is DD-RSH-CAM's by our DFT code. DD-RSH-CAM's share of exact exchange falls from 100% at short range to 35% at long range, which is the inverse of the crystal's electronic permittivity, and is half way between at 0.3 Å.", "Where La has a partly filled d or f shell, its levels are less sure, since its structures and spins come from semilocal functionals, and a hybrid too can misplace such a shell.", "This La has its usual valence at a charge of +1, so at −1 the last electrons may be trapped on the host's atoms beside it. Only the nearest neighbours are listed, so longer bonds may be left out.", "In our tests on nine oxides of Zn, Cd or main-group metals, DD-RSH-CAM's gap was always wider than the measured one, by 0.7 eV on average. So this gap may be too wide, and levels may lie nearer one edge or both than is given.", "The remaining notes are on the crystal's structure and ground state.", "The gap in r²SCAN is typically 20 to 30% too narrow, by our tests."], "caution": "Some of these results are doubtful; see the notes after them.", "structure": {"cell": {"a": 6.693, "b": 6.759, "c": 9.622, "alpha": 88.28, "beta": 69.79, "gamma": 77.73}, "sites": [["Ba", "2i", 0.1691, 0.4515, 0.1514], ["Ca", "2i", 0.2261, 0.9379, 0.8277], ["Ca", "2i", 0.2749, 0.2208, 0.4891], ["Si", "2i", 0.2306, 0.7351, 0.4809], ["Si", "2i", 0.2917, 0.9413, 0.1951], ["Si", "2i", 0.3766, 0.4036, 0.7764], ["O", "2i", 0.0385, 0.6407, 0.5866], ["O", "2i", 0.138, 0.8618, 0.3548], ["O", "2i", 0.1534, 0.0087, 0.0892], ["O", "2i", 0.2275, 0.601, 0.8755], ["O", "2i", 0.2337, 0.2669, 0.7366], ["O", "2i", 0.337, 0.8729, 0.5557], ["O", "2i", 0.4001, 0.1134, 0.2328], ["O", "2i", 0.4252, 0.5454, 0.3722], ["O", "2i", 0.4826, 0.7298, 0.1242]], "relaxed_in": "r²SCAN", "starting_structure": "a measured one from the Crystallography Open Database"}, "values": {"host_band_gap_eV": 8.7, "stable_charges": null, "transition_levels": [{"charges": "+1/-1", "above_valence_band_eV": null, "below_conduction_band_eV": null}]}, "ground_state": {"method": "r²SCAN", "program": "our DFT code", "energy_above_hull_meV_per_atom": 0, "magnetic_order": "none"}, "notes_on_the_results": {"notes": ["The study in r²SCAN has these doubts. At a charge of 0 the electron settles on La, whose empty 4f levels r²SCAN puts too low, so that charge's energy and levels aren't settled. The hybrid ran only on its structures, so a level beside a charge of 0 isn't settled here either.", "As the Fermi level rises through the gap, the defect's charge seems to go from +1 to −1. (+1/−1) isn't settled, and came out 7.58 eV above the valence-band top and 1.11 eV below the conduction-band bottom. It takes more than one electron at once (negative U), and there the charge 0 lies 0.38 eV higher.", "Counting from the valence-band top, the study from r²SCAN's energies, in HSE06's gap of 6.5 eV, has (+1/0) at 4.97 eV. That puts (+1/0) 1.54 eV below HSE06's conduction-band bottom. That study's energy at a charge of 0 isn't plain r²SCAN's, whose self-interaction tends to spread a carrier. The trapped electron's energy is taken from its orbital, as calculated in the same structure without that carrier. Not all of that study's levels are settled.", "At a charge of +1, it has 8 O at 2.39 to 2.73 Å, where Ca had 7 O at 2.32 to 2.82 Å. At a charge of −1, it has 8 O at 2.47 to 2.79 Å and 1 Si at 2.82 Å, where Ca had 8 O at 2.32 to 2.94 Å, and lies 0.3 Å off the site.", "At a charge of −1, DD-RSH-CAM leaves a force of 0.9 eV/Å, net of any in the perfect cell, on an atom, so that state might gain up to some tenths of an eV by relaxing. With self-interaction taken out, the study in r²SCAN traps an electron 1.54 eV from the conduction-band bottom, at a charge of 0. Methods can differ by half an eV or more on such a carrier, even on one structure.", "No starting structure put a second electron into the first one's distortion, so a state with two may lie lower than any here, which would deepen its level or add one."]}, "run_times": {"this_property": ["Our DFT code, r²SCAN DFPT permittivity and Born charges with their ground state (30 atoms, 24 k-points, further k-points of its own for the field's response): 29 s on 16 vCPUs (AMD EPYC).", "Our DFT code, RPA@r²SCAN dielectric matrix at one q-point with its ground state (30 atoms, 2 k-points, 1,663 empty bands, 150 eV screening cutoff): 67 s on 16 vCPUs (AMD EPYC).", "Our DFT code, DD-RSH-CAM single point (30 atoms, 18 k-points): 1.8 min on 16 vCPUs (AMD EPYC).", "Our DFT code, DD-RSH-CAM's screened stand-in single point with band energies (30 atoms, 18 k-points, bands at 3 k-points): 3.8 min on 16 vCPUs (AMD EPYC).", "Our DFT code, r²SCAN single point (30 atoms, 24 k-points): 13 s on 4 vCPUs (AMD EPYC).", "Our DFT code, HSE06 single point with band energies (30 atoms, 18 k-points, bands at 3 k-points): 3.0 min on 16 vCPUs (AMD EPYC).", "Our DFT code, r²SCAN single point with band energies (30 atoms, 60 k-points, bands at 4 k-points): 13 s on 16 vCPUs (AMD EPYC).", "Our DFT code, r²SCAN DFPT Γ-point phonons, permittivity and Born charges with their ground state (30 atoms, 24 k-points, further k-points of its own for the field's response): 80 s on 16 vCPUs (AMD EPYC).", "pydefect, finite-size charge corrections, 19 runs: 2 to 3 s each on 4 vCPUs (AMD EPYC), summing to 41 s.", "Its runs, timed or not, include those on the perfect crystal, and the semilocal search for the defect's structures."]}}